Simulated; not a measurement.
{"formula": "K2ZnSn2Se6", "space_group": "P4/ncc", "property": "relaxed structure and ground state", "method": {"name": "vdW-DF-cx", "program": "VASP 6.6.1", "in_general": "The crystal is relaxed with density functional theory in VASP, a plane-wave PAW code, using vdW-DF-cx, a nonlocal van der Waals functional, with spin. DFT starts from a learned potential's guess (PET-MAD or PET-OMat) where that lies near the starting structure, and from the starting structure too where the guess goes far. A few collinear magnetic orders are tried wherever a moment survives, and the relaxation keeps the starting symmetry unless such an order lowers it. All this is at 0 K, for perfectly ordered crystals, without zero-point energy, spin–orbit coupling or a Hubbard U. VASP gives the energies, forces and stresses, and our own optimiser moves the atoms and the cell, with the stress corrected for the finite cutoff."}, "values": {"volume_Å3_per_atom": 29.43, "density_g_per_cm3": 4.39, "formation_energy_eV_per_atom": -0.703, "band_gap_eV": 1.41, "least_direct_gap_eV": 1.48, "magnetic_order": "none"}, "structure": {"origin_choice": 2, "cell": {"a": 8.138, "c": 19.549}, "sites": [["K", "4c", 0.25, 0.25, 0.0259], ["K", "4c", 0.25, 0.25, 0.324], ["Zn", "4b", 0.75, 0.25, 0], ["Sn", "8e", 0.75, 0.25, 0.1611], ["Se", "8f", 0.0816, 0.9184, 0.25], ["Se", "16g", 0.0671, 0.5911, 0.0802]], "relaxed_in": "vdW-DF-cx", "starting_structure": "a measured one from the Crystallography Open Database", "before_relaxation": {"space_group": "P4/ncc", "origin_choice": 2, "cell": {"a": 8.151, "c": 19.57}, "sites": [["K", "4c", 0.25, 0.25, 0.0252], ["K", "4c", 0.25, 0.25, 0.3234], ["Zn", "4b", 0.75, 0.25, 0], ["Sn", "8e", 0.75, 0.25, 0.1617], ["Se", "8f", 0.0853, 0.9147, 0.25], ["Se", "16g", 0.0711, 0.5924, 0.0815]]}}, "measured": ["Measured at an unlisted temperature: a = 8.151 Å and c = 19.570 Å (Zhou et al., Dalton Transactions, 2016; COD 7038846). The relaxed volume is 0.4% smaller. In the measured cell, the relaxed fractional coordinates put every atom within 0.05 Å of its measured place."], "notes_on_the_results": {"notes": ["Relaxed K₂ZnSn₂Se₆: space group P4/ncc, 44 atoms in the primitive cell, 29.43 Å³ per atom, 4.39 g/cm³", "Neighbours: K1 has 8 Se (4 at 3.32 and 4 at 3.55 Å). K2 has 8 Se (4 at 3.35 and 4 at 3.44 Å). Zn has 4 Se at 2.52 Å [ZnSe₄ tetrahedron, angles 103 to 113°]. Sn has 4 Se (2 at 2.53 and 2 at 2.60 Å) [SnSe₄ tetrahedron, angles 96 to 117°]. Se1 has 2 Sn at 2.60 Å (84° apart) and 2 K at 3.35 Å. Se2 has 1 Zn at 2.52 Å, 1 Sn at 2.53 Å (Zn–Se–Sn 77°) and 3 K (1 at 3.32, 1 at 3.44 and 1 at 3.55 Å). The shortest Zn–Sn distance is 3.15 Å, Sn–Sn 3.48 Å and K–K 3.95 Å.", "Formation energy: −0.703 eV per atom, from bcc K (space group Im-3m), hcp Zn (space group P6_3/mmc), white Sn (space group I4_1/amd; vdW-DF-cx puts this form 56 meV per atom lower than grey Sn) and trigonal Se (space group P3_121).", "Magnetism: no moments survive from a start with parallel spins.", "Band gap (vdW-DF-cx): 1.41 eV, indirect, from a point near k = (0.25, 0.25, 0) to Γ. At their nearest, the two edges' k-points lie 0.27 Å⁻¹ apart. The least direct gap is 1.48 eV, at Γ. Here k is in the reciprocal axes of the conventional cell."]}, "run_times": {"this_calculation": ["The learned potential PET-MAD, first guess at the structure, which DFT may not use (44 atoms): 12 s on 4 vCPUs (Intel Xeon).", "VASP, vdW-DF-cx single point, 2 runs (44 atoms): 5.5 min (9 k-points, spin-polarised, light settings) and 6.8 min (16 k-points) on 32 vCPUs (AMD EPYC).", "The learned potential PET-OMat, finite-difference Hessian to precondition DFT's relaxation (44 atoms): 9 s on 4 vCPUs (AMD EPYC).", "VASP, vdW-DF-cx relaxation (44 atoms, 9 k-points, 4 steps): 10 min on 32 vCPUs (AMD EPYC).", "VASP, vdW-DF-cx single point with band energies (44 atoms, 8 k-points, bands at 81 k-points): 52 min on 32 vCPUs (AMD EPYC).", "Together these used 40 vCPU-hours."]}}